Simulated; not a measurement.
{"formula": "Sb", "space_group": "Im-3m", "property": "Bader charges", "method": {"name": "r²SCAN+rVV10, with Bader's analysis of the density", "program": "our DFT code", "known_error": "In our tests on over 100 crystals, our DFT code's and VASP's mean charges of an element differed by 0.01 e in the median, and by about 0.3 e at most, in perchlorates, where our DFT code's match a calculation with all the electrons."}, "notes": ["A Bader charge is not an oxidation state: in a salt it's usually smaller, and in an alloy it also counts how the atoms share the space.", "Our own script averages the atoms' charges, and gives any maximum of the density on a bond between two like atoms of a non-metal or metalloid to those atoms.", "Electrons between the atoms, as in an electride, count as an atom's unless the density has a maximum there.", "The values leave out spin–orbit coupling."], "caution": "The crystal's structure or ground state is in some doubt; see the notes after the results.", "values": {"mean_charges_e": {"Sb": 0.0}, "mean_basin_volumes_Å3": {"Sb": 26.5}}, "structure": {"cell": {"a": 3.757}, "sites": [["Sb", "2a", 0, 0, 0]], "relaxed_in": "r²SCAN+rVV10", "starting_structure": "a calculated one from the Materials Project"}, "ground_state": {"method": "r²SCAN+rVV10", "program": "our DFT code", "energy_above_hull_meV_per_atom": 319, "magnetic_order": "none"}, "notes_on_the_results": {"notes": ["The remaining notes are on the crystal's structure and ground state.", "Another structure of this formula, a measured one (COD 9009655) in space group R-3m, whose strongest bonds, judged by their lengths, form layers, lies 319 meV per atom below the crystal."]}, "run_times": {"this_property": ["Our DFT code, r²SCAN+rVV10 single point with Bader charges (1 atom, 20×20×20 k-mesh): 4 s on 4 vCPUs (AMD EPYC)."]}}